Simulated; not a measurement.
{"formula": "KIn5Br6", "space_group": "C2/m", "property": "electric field gradients and quadrupole couplings", "method": {"name": "r²SCAN+rVV10", "program": "dft", "known_error": "In our tests on 74 crystals, 83 quadrupole couplings of various elements lay typically 10% from the measured ones, and within 25% four times in five, though small ones can be far off."}, "notes": ["The gradients are for atoms at rest. Vzz is the tensor's principal value of largest size. A coupling is the size of eQVzz/h, for the isotope's tabulated quadrupole moment Q (Stone, IAEA, INDC(NDS)-0833, 2021). A site's number counts its element's sites in the structure's order.", "Spin–orbit coupling is left out, which can move the gradients at and beside In. In our tests it moved some heavy elements' by next to nothing, and Bi's in Bi₂Se₃ by over half.", "The remaining notes are on the crystal's structure and ground state.", "The gap of a halide in r²SCAN+rVV10 is typically 25 to 35% too narrow, by our tests."], "structure": {"cell": {"a": 8.04, "b": 13.86, "c": 8.029, "beta": 109.26}, "sites": [["K", "2a", 0, 0, 0], ["In", "2d", 0, 0.5, 0.5], ["In", "4g", 0, 0.3334, 0], ["In", "4h", 0, 0.1667, 0.5], ["Br", "4i", 0.2418, 0, 0.7455], ["Br", "8j", 0.2447, 0.1647, 0.244]], "relaxed_in": "r²SCAN+rVV10", "starting_structure": "a calculated one from the Alexandria database"}, "values": {"sites": {"K": {"Vzz_1e21_V_per_m2": 0.24, "asymmetry": 0.08, "isotope": "39K", "quadrupole_coupling_size_MHz": 0.353, "highest_NQR_line_MHz": 0.177}, "In1": {"Vzz_1e21_V_per_m2": 0.89, "asymmetry": 0.74, "isotope": "115In", "quadrupole_coupling_size_MHz": 16.6, "highest_NQR_line_MHz": 2.65}, "In2": {"Vzz_1e21_V_per_m2": -0.43, "asymmetry": 0.19, "isotope": "115In", "quadrupole_coupling_size_MHz": 7.97, "highest_NQR_line_MHz": 1.32}, "In3": {"Vzz_1e21_V_per_m2": -0.43, "asymmetry": 0.55, "isotope": "115In", "quadrupole_coupling_size_MHz": 8.06, "highest_NQR_line_MHz": 1.31}, "Br1": {"Vzz_1e21_V_per_m2": -3.64, "asymmetry": 0.03, "Vzz_axis": "along its bonds to In and K", "isotope": "79Br", "quadrupole_coupling_size_MHz": 27.1, "highest_NQR_line_MHz": 13.6}, "Br2": {"Vzz_1e21_V_per_m2": -4.44, "asymmetry": 0.14, "Vzz_axis": "along its bonds to In and K", "isotope": "79Br", "quadrupole_coupling_size_MHz": 33.1, "highest_NQR_line_MHz": 16.6}}}, "ground_state": {"method": "r²SCAN+rVV10", "program": "dft", "energy_above_hull_meV_per_atom": 65, "magnetic_order": "none"}, "notes_on_the_results": {"notes": ["By Löwdin's projections, Br1's p orbital along the axis of Vzz holds 1.85 electrons, and the two across it 1.78 each on average; Br2's p orbital along the axis of Vzz holds 1.85 electrons, and the two across it 1.78 each on average. These counts move charge from anions to cations, so they compare only between sites with like neighbours, and to about 0.03 electron. In our tests an imbalance of under 0.2 electron followed the gradient poorly."]}, "run_times": {"this_property": ["r²SCAN+rVV10 single point with electric field gradients (12 atoms, 96 k-points): 10 s on 16 vCPUs (Intel Xeon).", "r²SCAN+rVV10 single point (12 atoms, 96 k-points): 18 s on 16 vCPUs (Intel Xeon).", "Together these used 7.5 vCPU-minutes."]}}